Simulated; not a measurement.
{"series": "Me-amd* → CH3NC(CH3)NCH2* + H* (Me-amd is N,N'-dimethylacetamidinate, C4H9N2), on the clean faces of conductors", "what_changes": "the face", "about": "These values are gathered from the members' own records, and the series may have further members that aren't given here. A pair of members is compared in the methods that have both. The methods disagree on it if two put it in opposite orders, each by more than any stated margin, and it's otherwise too close to tell if one is within that margin. Signs are counted likewise. A percentage is null where the mean size is within the margin. Agreement between methods doesn't show that they're right.", "quantities": [{"quantity": "the reaction's energy, in eV", "methods_and_checks": ["Plane-wave PAW DFT. rev-vdW-DF2 made the structures and vibrations, from starts that learned potentials proposed, and r²SCAN+rVV10, optB88-vdW and RPBE are single points on those structures. optB88-vdW is close kin to rev-vdW-DF2, so their agreement shows little, and RPBE has no dispersion, so it binds large fragments too weakly. A star marks what is adsorbed. Each fragment is alone in its cell on a clean face, where a film that grows is crowded and rough. Energies are electronic, with no zero-point energy unless they say so. Against 9 binding energies of H, O and small molecules on Ru, Rh and Ir, derived from measurements, the mean absolute error was 0.33 eV (29% of the mean size) in rev-vdW-DF2, 0.49 (43%) in r²SCAN+rVV10, 0.33 (29%) in optB88-vdW and 0.29 (25%) in RPBE. In rev-vdW-DF2, all of them were too strong. RPBE's error is mostly that of NH₃ and two alkanes, which it binds too weakly or not at all. In rev-vdW-DF2, 7 differences between them of over 0.2 eV (0.61 on average) were 25% off, and 100% had the right sign. So rev-vdW-DF2 missed our pass mark (0.2 eV and 25%, with differences under 50% off and 85% right in sign). Trends between faces are barely tested. No measured case had a halogen, a precursor or a large ligand, or was on Mo or a compound."], "members": [{"member": "Al₃Sc(111)", "rev-vdW-DF2": -0.08, "r²SCAN+rVV10": -0.15, "optB88-vdW": -0.05, "RPBE": -0.25}, {"member": "Co(0001)", "rev-vdW-DF2": -0.08, "r²SCAN+rVV10": 0.13, "optB88-vdW": -0.01, "RPBE": 0.08}, {"member": "CoAl(110)", "rev-vdW-DF2": -0.44, "r²SCAN+rVV10": -0.49, "optB88-vdW": -0.35, "RPBE": 0.06}, {"member": "CoSi(100)", "rev-vdW-DF2": 0.39, "r²SCAN+rVV10": 0.42, "optB88-vdW": 0.44, "RPBE": 0.5}, {"member": "CoSi₂(110)", "rev-vdW-DF2": -0.16, "r²SCAN+rVV10": -0.31, "optB88-vdW": -0.14, "RPBE": -0.05}, {"member": "CsCl-type RuSi(110)", "rev-vdW-DF2": 0.39, "r²SCAN+rVV10": 0.54, "optB88-vdW": 0.35, "RPBE": 0.47}, {"member": "Cu(111)", "rev-vdW-DF2": 0.62, "r²SCAN+rVV10": 0.46, "optB88-vdW": 0.7, "RPBE": 0.85}, {"member": "Ir(111)", "rev-vdW-DF2": -0.35, "r²SCAN+rVV10": -0.44, "optB88-vdW": -0.25, "RPBE": -0.11}, {"member": "IrAl(110)", "rev-vdW-DF2": -0.42, "r²SCAN+rVV10": -0.45, "optB88-vdW": -0.41, "RPBE": -0.24}, {"member": "Ni(111)", "rev-vdW-DF2": -0.19, "r²SCAN+rVV10": -0.1, "optB88-vdW": -0.12, "RPBE": -0.04}, {"member": "NiAl(100)", "rev-vdW-DF2": -0.22, "r²SCAN+rVV10": -0.31, "optB88-vdW": -0.21, "RPBE": -0.39}, {"member": "NiAl(110)", "rev-vdW-DF2": 0.25, "r²SCAN+rVV10": 0.05, "optB88-vdW": 0.39, "RPBE": 0.58}, {"member": "NiSi(010)", "rev-vdW-DF2": -0.35, "r²SCAN+rVV10": -0.51, "optB88-vdW": -0.34, "RPBE": -0.2}, {"member": "NiSi(111)", "rev-vdW-DF2": -0.11, "r²SCAN+rVV10": -0.18, "optB88-vdW": -0.12, "RPBE": -0.03}, {"member": "Ni₂Al₃(10-11)", "rev-vdW-DF2": -0.2, "r²SCAN+rVV10": -0.2, "optB88-vdW": -0.27, "RPBE": -0.09}, {"member": "Rh(111)", "rev-vdW-DF2": -0.38, "r²SCAN+rVV10": -0.46, "optB88-vdW": -0.27, "RPBE": -0.11}, {"member": "RhAl(110)", "rev-vdW-DF2": -0.12, "r²SCAN+rVV10": -0.16, "optB88-vdW": -0.02, "RPBE": 0.13}, {"member": "Ru(0001)", "rev-vdW-DF2": -0.42, "r²SCAN+rVV10": -0.42, "optB88-vdW": -0.33, "RPBE": -0.32}, {"member": "Ru(10-11)", "rev-vdW-DF2": -0.33, "r²SCAN+rVV10": -0.37, "optB88-vdW": -0.25, "RPBE": -0.38}, {"member": "Ru(10-15)", "rev-vdW-DF2": -0.16, "r²SCAN+rVV10": -0.19, "optB88-vdW": -0.1, "RPBE": -0.09}, {"member": "RuAl(100)", "rev-vdW-DF2": 0.43, "r²SCAN+rVV10": 0.69, "optB88-vdW": 0.34, "RPBE": 0.48}, {"member": "RuAl(110)", "rev-vdW-DF2": -0.46, "r²SCAN+rVV10": -0.71, "optB88-vdW": -0.32, "RPBE": -0.13}, {"member": "ScSi(010)", "rev-vdW-DF2": 0.45, "r²SCAN+rVV10": 0.49, "optB88-vdW": 0.4, "RPBE": 0.57}, {"member": "δ-Ni₂Si(100)", "rev-vdW-DF2": 0.19, "r²SCAN+rVV10": 0.16, "optB88-vdW": 0.27, "RPBE": 0.27}, {"member": "η₂-CuAl(001)", "rev-vdW-DF2": 0.19, "r²SCAN+rVV10": 0.35, "optB88-vdW": 0.09, "RPBE": 0.31}, {"member": "θ-CuAl₂(001)", "rev-vdW-DF2": 0.19, "r²SCAN+rVV10": 0.15, "optB88-vdW": 0.15, "RPBE": 0.39}], "agreement": {"margin": 0.05, "all methods but RPBE": {"on_each_member's_sign": {"agree": 22, "disagree": 1, "too_close_to_tell": 3}, "on_each_pair's_order": {"agree": 246, "disagree": 18, "too_close_to_tell": 61}}, "all methods": {"on_each_member's_sign": {"agree": 18, "disagree": 3, "too_close_to_tell": 5}, "on_each_pair's_order": {"agree": 220, "disagree": 57, "too_close_to_tell": 48}}, "r²SCAN+rVV10 against rev-vdW-DF2": {"on_each_member's_sign": {"agree": 24, "disagree": 1, "too_close_to_tell": 1}, "on_each_pair's_order": {"agree": 259, "disagree": 10, "too_close_to_tell": 56}, "mean_difference": -0.0246, "mean_absolute_difference_as_percent_of_the_mean_size": 33.3, "mean_absolute_difference_in_changes_between_members_as_percent_of_their_mean_size": 36.7}, "optB88-vdW against rev-vdW-DF2": {"on_each_member's_sign": {"agree": 23, "disagree": 0, "too_close_to_tell": 3}, "on_each_pair's_order": {"agree": 268, "disagree": 0, "too_close_to_tell": 57}, "mean_difference": 0.0362, "mean_absolute_difference_as_percent_of_the_mean_size": 23.0, "mean_absolute_difference_in_changes_between_members_as_percent_of_their_mean_size": 21.4}, "RPBE against rev-vdW-DF2": {"on_each_member's_sign": {"agree": 20, "disagree": 3, "too_close_to_tell": 3}, "on_each_pair's_order": {"agree": 240, "disagree": 31, "too_close_to_tell": 54}, "mean_difference": 0.14, "mean_absolute_difference_as_percent_of_the_mean_size": 58.3, "mean_absolute_difference_in_changes_between_members_as_percent_of_their_mean_size": 41.8}}}, {"quantity": "the barrier, as the rise from the reactants to the highest of them, the top and the products, in eV", "methods_and_checks": ["Plane-wave PAW DFT. rev-vdW-DF2 made the structures and vibrations, from starts that learned potentials proposed, and r²SCAN+rVV10, optB88-vdW and RPBE are single points on those structures. optB88-vdW is close kin to rev-vdW-DF2, so their agreement shows little, and RPBE has no dispersion, so it binds large fragments too weakly. A star marks what is adsorbed. Each fragment is alone in its cell on a clean face, where a film that grows is crowded and rough. Energies are electronic, with no zero-point energy unless they say so. Against 15 barriers of small molecules on Ru, Rh, Ir and NiAl, derived from measurements (three are those of functionals that match molecular beams, one of them RPBE), the mean absolute error was 0.41 eV (46% of the mean size) in rev-vdW-DF2, 0.50 (55%) in r²SCAN+rVV10, 0.35 (39%) in optB88-vdW and 0.16 (18%) in RPBE. On average rev-vdW-DF2 put the 7 from the gas 0.56 eV (77%) too low, the 5 splittings on the surface 0.29 eV (31%) too low and the 3 recombinations 0.28 eV (22%) too high. In rev-vdW-DF2, 29 differences between them of over 0.2 eV (0.87 on average) were 58% off, and 86% had the right sign. So rev-vdW-DF2 missed our pass mark (0.2 eV and 25%, with differences under 50% off and 85% right in sign). RPBE met it. Trends between faces are barely tested. No measured case had a halogen, a precursor or a large ligand, or was on Mo or a silicide."], "members": [{"member": "Al₃Sc(111)", "rev-vdW-DF2": 1.02, "r²SCAN+rVV10": 1.08, "optB88-vdW": 1.05, "RPBE": 1.16}, {"member": "Co(0001)", "rev-vdW-DF2": 0.61, "r²SCAN+rVV10": 0.75, "optB88-vdW": 0.71, "RPBE": 0.76}, {"member": "CoAl(110)", "note": "The top has a moment, but r²SCAN+rVV10 would make the whole slab a magnet. So that method ran without spin, and its energy includes rev-vdW-DF2's change with spin, of -0.00 eV. The top had the program's warning on its electronic state: unconfirmed state.", "rev-vdW-DF2": 0.37, "r²SCAN+rVV10": 0.33, "optB88-vdW": 0.48, "RPBE": 0.78}, {"member": "CoSi(100)", "rev-vdW-DF2": 0.72, "r²SCAN+rVV10": 0.7, "optB88-vdW": 0.8, "RPBE": 0.87}, {"member": "CoSi₂(110)", "rev-vdW-DF2": 0.96, "r²SCAN+rVV10": 0.91, "optB88-vdW": 1.04, "RPBE": 1.08}, {"member": "CsCl-type RuSi(110)", "rev-vdW-DF2": 1.06, "r²SCAN+rVV10": 1.07, "optB88-vdW": 1.13, "RPBE": 1.17}, {"member": "Cu(111)", "rev-vdW-DF2": 1.21, "r²SCAN+rVV10": 1.18, "optB88-vdW": 1.29, "RPBE": 1.39}, {"member": "Ir(111)", "rev-vdW-DF2": 0.68, "r²SCAN+rVV10": 0.63, "optB88-vdW": 0.82, "RPBE": 0.92}, {"member": "IrAl(110)", "rev-vdW-DF2": 0.67, "r²SCAN+rVV10": 0.64, "optB88-vdW": 0.69, "RPBE": 0.83}, {"member": "Ni(111)", "rev-vdW-DF2": 0.55, "r²SCAN+rVV10": 0.64, "optB88-vdW": 0.65, "RPBE": 0.69}, {"member": "NiAl(100)", "rev-vdW-DF2": 0.69, "r²SCAN+rVV10": 0.67, "optB88-vdW": 0.74, "RPBE": 0.75}, {"member": "NiAl(110)", "rev-vdW-DF2": 1.07, "r²SCAN+rVV10": 0.94, "optB88-vdW": 1.22, "RPBE": 1.4}, {"member": "NiSi(010)", "rev-vdW-DF2": 1.18, "r²SCAN+rVV10": 1.19, "optB88-vdW": 1.22, "RPBE": 1.48}, {"member": "NiSi(111)", "rev-vdW-DF2": 1.38, "r²SCAN+rVV10": 1.45, "optB88-vdW": 1.37, "RPBE": 1.58}, {"member": "Ni₂Al₃(10-11)", "rev-vdW-DF2": 1.17, "r²SCAN+rVV10": 1.26, "optB88-vdW": 1.16, "RPBE": 1.68}, {"member": "Rh(111)", "rev-vdW-DF2": 0.46, "r²SCAN+rVV10": 0.43, "optB88-vdW": 0.59, "RPBE": 0.72}, {"member": "RhAl(110)", "rev-vdW-DF2": 0.69, "r²SCAN+rVV10": 0.66, "optB88-vdW": 0.79, "RPBE": 0.91}, {"member": "Ru(0001)", "rev-vdW-DF2": 0.44, "r²SCAN+rVV10": 0.48, "optB88-vdW": 0.54, "RPBE": 0.51}, {"member": "Ru(10-11)", "rev-vdW-DF2": 0.66, "r²SCAN+rVV10": 0.66, "optB88-vdW": 0.76, "RPBE": 0.79}, {"member": "Ru(10-15)", "rev-vdW-DF2": 0.67, "r²SCAN+rVV10": 0.7, "optB88-vdW": 0.77, "RPBE": 0.85}, {"member": "RuAl(100)", "rev-vdW-DF2": 1.59, "r²SCAN+rVV10": 1.66, "optB88-vdW": 1.67, "RPBE": 1.75}, {"member": "RuAl(110)", "rev-vdW-DF2": 0.5, "r²SCAN+rVV10": 0.38, "optB88-vdW": 0.58, "RPBE": 0.78}, {"member": "ScSi(010)", "rev-vdW-DF2": 1.42, "r²SCAN+rVV10": 1.54, "optB88-vdW": 1.45, "RPBE": 1.53}, {"member": "δ-Ni₂Si(100)", "rev-vdW-DF2": 0.84, "r²SCAN+rVV10": 0.83, "optB88-vdW": 0.96, "RPBE": 0.94}, {"member": "η₂-CuAl(001)", "rev-vdW-DF2": 1.68, "r²SCAN+rVV10": 1.77, "optB88-vdW": 1.75, "RPBE": 1.86}, {"member": "θ-CuAl₂(001)", "rev-vdW-DF2": 1.07, "r²SCAN+rVV10": 1.11, "optB88-vdW": 1.05, "RPBE": 1.48}], "agreement": {"margin": 0.05, "all methods but RPBE": {"on_each_member's_sign": {"agree": 26, "disagree": 0}, "on_each_pair's_order": {"agree": 271, "disagree": 11, "too_close_to_tell": 43}}, "all methods": {"on_each_member's_sign": {"agree": 26, "disagree": 0}, "on_each_pair's_order": {"agree": 248, "disagree": 21, "too_close_to_tell": 56}}, "r²SCAN+rVV10 against rev-vdW-DF2": {"on_each_member's_sign": {"agree": 26, "disagree": 0}, "on_each_pair's_order": {"agree": 276, "disagree": 5, "too_close_to_tell": 44}, "mean_difference": 0.0115, "mean_absolute_difference_as_percent_of_the_mean_size": 6.1, "mean_absolute_difference_in_changes_between_members_as_percent_of_their_mean_size": 18.6}, "optB88-vdW against rev-vdW-DF2": {"on_each_member's_sign": {"agree": 26, "disagree": 0}, "on_each_pair's_order": {"agree": 281, "disagree": 1, "too_close_to_tell": 43}, "mean_difference": 0.0738, "mean_absolute_difference_as_percent_of_the_mean_size": 8.6, "mean_absolute_difference_in_changes_between_members_as_percent_of_their_mean_size": 12.4}, "RPBE against rev-vdW-DF2": {"on_each_member's_sign": {"agree": 26, "disagree": 0}, "on_each_pair's_order": {"agree": 266, "disagree": 6, "too_close_to_tell": 53}, "mean_difference": 0.204, "mean_absolute_difference_as_percent_of_the_mean_size": 22.7, "mean_absolute_difference_in_changes_between_members_as_percent_of_their_mean_size": 29.1}}}]}